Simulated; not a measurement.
{"formula": "ZnSe", "space_group": "P6_3mc", "property": "core-level binding energy in X-ray photoemission", "of": {"line": "Se 3d5/2"}, "method": {"name": "HSE06 without the valence electrons' spin–orbit coupling, with a core electron taken out of one atom in a supercell of 48 atoms, and the valence electrons relaxed (ΔSCF)", "program": "dft", "known_error": "In our tests without moments, this calculation in HSE06 put 15 measured lines of elements past Ti too low by 0.4 to 2.8 eV, so only differences between one element's crystals should be set against measurements."}, "notes": ["The hole leaves the supercell charged. The DFT code adds 0.32 eV for its periodic images, with the electrons' permittivity of 6.3 to 6.4 that it gives in r²SCAN.", "Counted from the valence band's top, an energy tells as much of that top as of the atom's charge, and a spectrum that is counted from the Fermi level would lie higher.", "The energies are the calculation's own, with no measured line to set their scale. In the supercell, the DFT code's search for a lower state of the electrons was off. Satellites, vibrations and surfaces are left out.", "The remaining notes are on the crystal's structure and ground state.", "The gap in r²SCAN is typically 20 to 30% too narrow, by our tests."], "values": {"binding_energy_from_the_valence_band_top_eV": 52.59, "counted_from": "the valence band's top"}, "structure": {"cell": {"a": 4, "c": 6.57}, "sites": [["Zn", "2b", "1/3", "2/3", 0], ["Se", "2b", "1/3", "2/3", 0.374]], "relaxed_in": "r²SCAN", "starting_structure": "a measured one from the Crystallography Open Database"}, "ground_state": {"method": "r²SCAN", "program": "dft", "energy_above_hull_meV_per_atom": 0, "magnetic_order": "none"}, "notes_on_the_results": {"notes": ["The same calculation in plain r²SCAN gives 53.93 eV. Part of that difference is the core's own, and alike in all of the element's crystals."]}, "run_times": {"this_property": ["HSE06 single point (4 atoms, 144 k-points): 9 s on 16 vCPUs (AMD EPYC).", "r²SCAN DFPT permittivity and Born charges with their ground state (4 atoms, 245 k-points, 847-point k-mesh for the density and further k-points of its own for the field's response): 41 s on 4 vCPUs (AMD EPYC).", "pydefect, image-charge correction: 1 s on 4 vCPUs (Intel Xeon).", "HSE06 ΔSCF core-level binding energy from a ground state and a spin-polarised core-hole run (48 atoms, 9 k-points): 60 min on 32 vCPUs (AMD EPYC).", "r²SCAN single point (4 atoms, 108 k-points): 7 s on 4 vCPUs (AMD EPYC).", "r²SCAN ΔSCF core-level binding energy from a ground state and a spin-polarised core-hole run (48 atoms, 9 k-points): 1.8 min on 16 vCPUs (AMD EPYC).", "Together these used 32 vCPU-hours."]}}